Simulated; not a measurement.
{"formula": "Mg3MnS4", "space_group": "P-43m", "property": "altermagnetism and spin splitting", "method": {"name": "r²SCAN", "program": "dft", "known_error": "Its classing of a given order agreed with a second analysis for all 137 antiferromagnets in our tests, so it is as sure as the calculated order and structure."}, "notes": ["The remaining notes are on the crystal's structure and ground state.", "r²SCAN can choose the wrong magnetic order, or give one to a crystal that really has none."], "caution": "The crystal's structure or ground state is in some doubt; see the notes after the results.", "values": {"is_altermagnet": false, "largest_spin_moment_within_a_sphere_μB": 4.24}, "structure": {"cell": {"a": 5.645}, "sites": [["Mg", "3c", 0, 0.5, 0.5], ["Mn", "1a", 0, 0, 0], ["S", "4e", 0.2484, 0.2484, 0.2484]], "relaxed_in": "r²SCAN", "starting_structure": "a calculated one, made by putting other elements into a structure from the Materials Project or the Crystallography Open Database and relaxing it with the learned potential PET-OMat"}, "ground_state": {"method": "r²SCAN", "program": "dft", "energy_above_hull_meV_per_atom": 34, "magnetic_order": "antiferromagnetic"}, "notes_on_the_results": {"notes": ["In the calculated order, spins are opposed in 2/3 of the Mn–Mn pairs at 5.64 Å and in 2/3 at 7.98 Å. The real crystal's pattern can be another.", "It isn't an altermagnet, since a translation takes one spin's atoms to the other's, which makes the two spins' bands the same at every k-point. None of the orders that were searched is one.", "The remaining notes are on the crystal's structure and ground state.", "Another structure of this formula, one from Alexandria in space group P2/c, lies 15 meV per atom below the crystal.", "Without a U, the gap in r²SCAN of a compound with moments on an open d shell can be several times too narrow."]}}